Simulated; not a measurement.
{"formula": "BaInTaO5", "space_group": "C2/c", "property": "Seebeck coefficient against doping and temperature", "of": {"carriers": "holes"}, "method": {"name": "Boltzmann equation at a constant relaxation time, on HSE06's bands with spin–orbit coupling, as our own script fitted them to its levels and r²SCAN's", "program": "The DFT code and BoltzTraP2 26.3.1", "known_error": "In our only tests with gaps over 1 eV in r²SCAN, on three oxides and TiCoSb, whose gaps reach 2.2 eV, it fell short of all 14 measured coefficients, typically by a third."}, "notes": ["BoltzTraP2 interpolated the bands from 174 k-points that symmetry leaves distinct, and misses further points near the edges by about 1 meV.", "Each mass is that of one parabolic band with as many holes and the same conductivity or Seebeck coefficient.", "The values without an axis are for grains of all orientations side by side. In so low a symmetry the axes are the conductivity's principal ones, which are found anew at each doping and temperature.", "While one sign of carrier conducts, the coefficient depends on how the relaxation time changes with energy, and not on its length. The second set of values has scattering in proportion to the density of states, which in doped crystals missed measurements by more, nearly always falling short, and sometimes had the wrong sign.", "Doping only moves the Fermi level in the static crystal's bands, which is crude at 10²¹ per cm³. Phonon drag and polarons are left out, and whether the crystal can be so doped or so heated isn't calculated.", "The remaining notes are on the crystal's structure and ground state.", "In a wide-gap oxide of Ti, V, Nb, Ta, Mo or W, the gap in r²SCAN is typically 0 to 15% below the measured edge of absorption, by our tests."], "caution": "Some of these results are doubtful; see the notes after them.", "values": {"net_doping_per_cm3": [1e+18, 1e+19, 1e+20, 1e+21], "seebeck_coefficient_microvolt_per_K": {"300 K": [695, 496, 298, 109], "600 K": [752, 554, 356, 158], "900 K": [784, 586, 388, 190]}, "seebeck_coefficient_with_scattering_by_density_of_states_microvolt_per_K": {"300 K": [669, 471, 274, 80], "600 K": [724, 526, 327, 130], "900 K": [760, 562, 364, 167]}, "seebeck_coefficient_by_axis_microvolt_per_K": {"best conducting": {"300 K": [691, 492, 295, 107], "600 K": [752, 554, 356, 160], "900 K": [786, 588, 389, 192]}, "second": {"300 K": [694, 495, 296, 124], "600 K": [769, 571, 372, 173], "900 K": [798, 599, 400, 200]}, "third": {"300 K": [709, 511, 314, 96], "600 K": [732, 534, 335, 130], "900 K": [760, 562, 363, 162]}}, "conductivity_over_relaxation_time_1e18_per_ohm_m_s": {"300 K": [0.0082, 0.082, 0.82, 8.2], "600 K": [0.0072, 0.072, 0.71, 6.6], "900 K": [0.0058, 0.058, 0.58, 5.3]}, "conductivity_over_relaxation_time_by_axis_1e18_per_ohm_m_s": {"best conducting": {"300 K": [0.015, 0.15, 1.5, 15], "600 K": [0.013, 0.13, 1.3, 12], "900 K": [0.011, 0.11, 1.1, 9.8]}, "second": {"300 K": [0.0048, 0.048, 0.48, 5.0], "600 K": [0.0045, 0.045, 0.45, 4.4], "900 K": [0.0039, 0.039, 0.39, 3.7]}, "third": {"300 K": [0.0045, 0.045, 0.46, 4.7], "600 K": [0.0038, 0.038, 0.38, 3.3], "900 K": [0.0028, 0.028, 0.27, 2.4]}}, "fermi_level_below_the_valence_band_top_eV": {"300 K": [-0.15, -0.09, -0.03, 0.06], "600 K": [-0.35, -0.23, -0.11, 0.03], "900 K": [-0.57, -0.39, -0.21, -0.01]}, "conductivity_mass_in_electron_masses": {"300 K": [3.4, 3.4, 3.4, 3.5], "600 K": [3.9, 3.9, 3.9, 4.3], "900 K": [4.8, 4.8, 4.9, 5.3]}, "seebeck_mass_in_electron_masses": {"300 K": [4.8, 4.7, 4.7, 4.0], "600 K": [3.7, 3.7, 3.7, 3.3], "900 K": [3.2, 3.2, 3.2, 2.9]}, "highest_power_factor_over_relaxation_time_1e10_W_per_m_K2_s": {"300 K": 11, "600 K": 17, "900 K": 19}, "doping_at_that_power_factor_per_cm3": {"300 K": 5e+20, "600 K": 7e+20, "900 K": 1e+21}, "seebeck_coefficient_at_that_power_factor_microvolt_per_K": {"300 K": 163, "600 K": 184, "900 K": 190}, "gap_of_these_bands_eV": 4.28}, "structure": {"cell": {"a": 7.218, "b": 9.798, "c": 7.71, "beta": 113.15}, "sites": [["Ba", "4e", 0, 0.3272, 0.25], ["In", "4e", 0, 0.691, 0.25], ["Ta", "4a", 0, 0, 0], ["O", "4e", 0, 0.0471, 0.25], ["O", "8f", 0.0939, 0.1907, 0.5827], ["O", "8f", 0.2143, 0.4416, 0.9186]], "relaxed_in": "r²SCAN", "starting_structure": "a guess, made by putting other elements into a known structure and scaling its cell"}, "ground_state": {"method": "r²SCAN", "program": "dft", "energy_above_hull_meV_per_atom": 96, "magnetic_order": "none"}, "notes_on_the_results": {"notes": ["The bands are r²SCAN's, corrected by a fit to HSE06's own levels at 38 k-points. Near the edges the fit misses a point that is left out of it by about 2 meV, on average.", "The bands have a gap of 4.28 eV, against a gap of 3.23 eV in r²SCAN with spin–orbit coupling.", "Within 0.3 eV of their top, the valence bands have maxima at Γ (one valley).", "The highest power factor is sought among the dopings of 10¹⁷ to 10²¹ per cm³ that give the coefficient the carriers' own sign, and leave the Fermi level within 0.5 eV of the gap. At 900 K it is still rising at one of those limits."]}, "run_times": {"this_property": ["r²SCAN+SOC single point with band energies, 5 runs (16 atoms, 45 k-points): from 17 s (bands at 8 k-points) to 34 s (bands at 55 k-points) on 16 vCPUs, summing to 2.1 min.", "Gaussian-process model of a hybrid's correction to the bands, 3 runs: 2 to 4 s each on 4 vCPUs (Intel Xeon), summing to 8 s.", "HSE06+SOC single point with band energies, 2 runs (16 atoms, 18 k-points, light settings): 2.5 min (bands at 18 k-points) and 3.6 min (bands at 12 k-points) on 16 vCPUs (Intel Xeon).", "BoltzTraP2, band interpolation and Boltzmann transport (16 atoms, 13 bands, 174 irreducible k-points): 13 s on 4 vCPUs (Intel Xeon).", "BoltzTraP2, band interpolation and search for valleys (16 atoms, 13 bands, 174 irreducible k-points): 5 s on 4 vCPUs (Intel Xeon).", "Together these used 2.2 vCPU-hours."]}}